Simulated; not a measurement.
{"defect": "interstitial O", "place": "0.3 Å into the amorphous HfO₂ from interface 2, amorphous InGaZn₄O₇ over amorphous HfO₂", "stack": "amorphous HfO₂ on amorphous InGaZn₄O₇", "series": ["interstitial O in a stack of amorphous HfO₂ on amorphous InGaZn₄O₇, by its depth at interface 2, amorphous InGaZn₄O₇ over amorphous HfO₂"], "model": "The clean cell has 263 atoms and is 11.0 × 11.0 Å in the plane. It repeats 14 Å of amorphous InGaZn₄O₇ and 12 Å of amorphous HfO₂, with no vacuum. The periodic stack has 14 Å of amorphous InGaZn₄O₇ and 12 Å of amorphous HfO₂, with two abrupt interfaces and no hydrogen. Both glasses were melted and quenched together, with walls to keep their cations from mixing, on the learned potential NEP89, and then annealed on the learned potential PET-MAD, while a restraint kept the layers from polarising along the normal. This one was chosen from 10 that r²SCAN relaxed, by their energies, gaps, built-in fields and odd coordinations. r²SCAN aged it by keeping whichever of 560 local disturbances lowered it, and relaxed its atoms and its period at a fixed area. It is one model of many possible local structures.", "method": "Plane-wave PAW DFT in our DFT code, with waves that fade out about a cutoff of 510 eV and end at 561, the one k-point (¼, ¼, ¼) and 0.01 eV of Gaussian smearing. The meta-GGA r²SCAN and the screened hybrid HSE06 each relaxed all the atoms, at a fixed lattice. The learned potential PET-MAD, which knows no charge, relaxed 122 starts near this site and proposed 32 forms. Rough neutral single points, and then the relaxed states' orbitals, suggested which charges could be stable with the Fermi level between about -0.2 and 4.1 eV on HSE06's scale below. No charge past ±4 was tried, nor past ±2 in a cell that differs from the clean one only by an O atom or an added H. r²SCAN relaxed the likeliest forms, and some that were built by rule, with the charge +2, +1, 0, −1 or −2. In each charge that it held, it also relaxed any new form among the lowest two that another learned potential found from those forms and 32 or more distortions. That search had two rounds, whose starts and forms are counted together, repeats included. The second had more and other distortions, and handed up to twice as many forms to r²SCAN. HSE06 relaxed the lowest of them and further starts, with the charge +2, +1, 0, −1 or −2. Each charge's lowest state was then solved again, in every functional, with a free spin and a search for lower electronic states. A charge counts only if it stays at the defect. Its periodic images are removed by this study's own solution of Komsa and Pasquarello's model, with a Gaussian charge and a fitted dipole between layers of calculated permittivity, lined up at the far atoms. As a check, HSE06 relaxed each state again in a cell of twice the area, without that search. A layer's band edges are calculated apart, in the same functional on a k-mesh, and lined up by the potential at its inner atoms. They are the bulk material's, and lack a thin layer's confinement, though a monolayer's are those of the lone sheet. A crystal's have r²SCAN's shift from spin–orbit coupling, which nothing else has, and a glass's lie in the tails of its bands. No energy has vibrations or temperature.", "known_errors": "Against 10 measured levels of dangling bonds at Si and SiC under SiO₂, HSE06 was 0.58 eV off on average (28% of the gap). That failed our check, as it did no better between like cases than predicting no change. On Si its +1/0 levels were on average 0.31 eV too low (28%), and its 0/−1 levels 0.13 eV too high (12%). On SiC those of a C adatom over a second-layer C, which may not be the measured centre, were 2.01 eV too high (62%). Against 46 measured levels of main-group defects in bulk crystals, placed in the middle of such stacks' channels, HSE06 gave a value for 43, and was 0.13 eV off on average (7% of the gap). That missed our marks, but beat predicting no change between like cases. Against 24 measured levels of transition metals placed likewise, HSE06 was 0.18 eV off on average (13% of the gap). That passed our check. Against 9 measured levels in insulators, which are less surely assigned, HSE06 gave a value for 7, and was 0.54 eV off on average (8% of the insulator's calculated gap), mostly too low. That missed our marks, but beat predicting no change between like cases. Against 36 measured valence offsets at insulators, HSE06 was 0.73 eV off on average (36% of their size), mostly too low. That missed our marks, but beat predicting no change between like cases. HSE06's isotropic hyperfine couplings were a median of 22% from 9 measured ones. That missed our marks, but beat predicting no change between like cases. A 4×4 k-mesh moved r²SCAN's formation energies of seven defects by up to 0.03 eV (about 1%) in a stack on Si that is 12 Å wide, and a Si vacancy's by 0.18 eV (about 5%) in one of 11 Å. The search for forms had one round unless the method says two, and it can miss a lower one, above all in a glass. After one round, a harder search put some charge over 0.1 eV lower in r²SCAN in 18 of 70 random defects, by 0.55 eV on average (19% of those formation energies) and up to 1.3. After two, a third round did so in 8 of 50 others, by 0.47 eV on average (23% of those formation energies) and up to 1.0. A state with fewer than two unpaired electrons had our DFT code's light search for lower electronic states, and its standard one lowered none of 180 such states. In 139 defects, VASP's r²SCAN levels on the same structures differed by 0.02 eV on average (0.8% of the first layer's HSE06 gap).", "notes": ["In HSE06 these atoms have left their sites in the clean stack, by up to 1.9 Å: in charge +2 and +1, Zn45; in charge −1 and −2, O231. The energies and levels of such a charge include that rearrangement.", "In HSE06's charge +2 the stack has rebonded well beyond the defect, and an atom over 5 Å away has moved by over 1 Å. Its energy and levels include that rearrangement.", "In HSE06's charge 0 the added atom has pushed one of the stack's own over 2 Å away. The place given is the added atom's, and the trap may lie several Å from it.", "A cell of twice the area moves HSE06's energy of charge +2 by +0.17 eV, so the values aren't converged to better than that.", "In HSE06's charge 0, −1 and −2 the atoms that have moved or rebonded reach nearly or right across the cell, so that form may need its own periodic images. ", "The defect may have further levels in its own layer's wider gap, since a charge whose orbital lies in the bands of amorphous InGaZn₄O₇ can't be kept on it here.", "A level within about 1 eV of an edge of amorphous HfO₂ may be that of a carrier which the glass traps by itself, beside the defect.", "In charge +2 it lies 1.6 Å into the amorphous InGaZn₄O₇ from interface 2, amorphous InGaZn₄O₇ over amorphous HfO₂.", "In charge +1 it lies 2.0 Å into the amorphous InGaZn₄O₇ from interface 2, amorphous InGaZn₄O₇ over amorphous HfO₂."], "conventions": "Edges, levels and orbitals count from each functional's own valence edge of amorphous InGaZn₄O₇, where that layer comes nearest to the defect. A formation energy has the Fermi level there, and exchanges atoms with O₂ molecules. Atoms keep their numbers in the clean stack. The near atoms' places count from the defect's centre, with z across the layers. Each is at its periodic image nearest that, so a bond may cross the cell's edge. An IAO charge is an atom's charge in our DFT code's intrinsic atomic orbitals. A distortion includes any shift of whole layers against each other, which so small a cell can exaggerate.", "band_edges_eV": {"HSE06": {"amorphous InGaZn₄O₇": {"valence": 0.0, "conduction": 2.47}, "amorphous HfO₂": {"valence": -0.01, "conduction": 5.54}}, "HISS": {"amorphous InGaZn₄O₇": {"valence": 0.0, "conduction": 3.4}, "amorphous HfO₂": {"valence": -0.04, "conduction": 6.31}}, "TASK": {"amorphous InGaZn₄O₇": {"valence": 0.0, "conduction": 2.25}, "amorphous HfO₂": {"valence": -0.19, "conduction": 5.12}}, "r²SCAN": {"amorphous InGaZn₄O₇": {"valence": 0.0, "conduction": 1.32}, "amorphous HfO₂": {"valence": -0.12, "conduction": 4.32}}}, "lowest held charges as the Fermi level rises through the gap of amorphous InGaZn₄O₇": {"HSE06": ["+2", "+1", "0", "−2"], "HISS": ["+2", "+1", "0", "−2"], "TASK": ["+2", "+1", "−2"], "r²SCAN": ["+1", "0", "−2"]}, "charge_transition_levels": [{"charges": "+2/+1", "eV": {"HSE06": 0.7, "HISS": 1.08, "TASK": 0.16}, "against amorphous InGaZn₄O₇": {"in the gap": ["HSE06", "HISS", "TASK"]}, "in_HSE06": {"both_charges_can_be_the_lowest": true, "mass_weighted_distortion_angstrom_root_u": 16.9, "note": "The two charges differ in their bonds, so the distortion and any relaxation energy include that rebonding, which may have a barrier.", "from the edges of amorphous InGaZn₄O₇, eV": {"over_valence": 0.7, "under_conduction": 1.77}, "from the edges of amorphous HfO₂, eV": {"over_valence": 0.71, "under_conduction": 4.84}, "at the fixed atoms of charge +2": {"vertical_level_eV": 2.84, "relaxation_energy_eV": 2.14}, "eV in a cell of twice the area": 0.52}}, {"charges": "+1/0", "eV": {"HSE06": 1.67, "HISS": 2.11, "TASK": 1.21, "r²SCAN": 0.76}, "against amorphous InGaZn₄O₇": {"in the gap": ["HSE06", "HISS", "TASK", "r²SCAN"]}, "in_HSE06": {"both_charges_can_be_the_lowest": true, "mass_weighted_distortion_angstrom_root_u": 32.9, "note": "The two charges differ in their bonds, so the distortion and any relaxation energy include that rebonding, which may have a barrier.", "from the edges of amorphous InGaZn₄O₇, eV": {"over_valence": 1.67, "under_conduction": 0.81}, "from the edges of amorphous HfO₂, eV": {"over_valence": 1.68, "under_conduction": 3.88}, "at the fixed atoms of charge +1": {"vertical_level_eV": 3.29, "relaxation_energy_eV": 1.62}}}, {"charges": "0/−1", "eV": {"HSE06": 2.33, "HISS": 2.86, "TASK": 1.21, "r²SCAN": 1.21}, "against amorphous InGaZn₄O₇": {"in the gap": ["HSE06", "HISS", "TASK", "r²SCAN"]}, "in_HSE06": {"both_charges_can_be_the_lowest": false, "mass_weighted_distortion_angstrom_root_u": 6.5, "note": "The two charges differ in their bonds, so the distortion and any relaxation energy include that rebonding, which may have a barrier.", "from the edges of amorphous InGaZn₄O₇, eV": {"over_valence": 2.33, "under_conduction": 0.14}, "from the edges of amorphous HfO₂, eV": {"over_valence": 2.34, "under_conduction": 3.21}}}, {"charges": "0/−2", "eV": {"HSE06": 2.05, "HISS": 2.52, "TASK": 1.02, "r²SCAN": 1.08}, "against amorphous InGaZn₄O₇": {"in the gap": ["HSE06", "HISS", "TASK", "r²SCAN"]}, "in_HSE06": {"both_charges_can_be_the_lowest": true, "mass_weighted_distortion_angstrom_root_u": 12.2, "note": "The two charges differ in their bonds, so the distortion and any relaxation energy include that rebonding, which may have a barrier.", "from the edges of amorphous InGaZn₄O₇, eV": {"over_valence": 2.05, "under_conduction": 0.42}, "from the edges of amorphous HfO₂, eV": {"over_valence": 2.06, "under_conduction": 3.49}}}, {"charges": "−1/−2", "eV": {"HSE06": 1.77, "HISS": 2.18, "TASK": 0.82, "r²SCAN": 0.95}, "against amorphous InGaZn₄O₇": {"in the gap": ["HSE06", "HISS", "TASK", "r²SCAN"]}, "in_HSE06": {"both_charges_can_be_the_lowest": false, "mass_weighted_distortion_angstrom_root_u": 6.7, "note": "The two charges differ in their bonds, so the distortion and any relaxation energy include that rebonding, which may have a barrier.", "from the edges of amorphous InGaZn₄O₇, eV": {"over_valence": 1.77, "under_conduction": 0.7}, "from the edges of amorphous HfO₂, eV": {"over_valence": 1.78, "under_conduction": 3.77}, "at the fixed atoms of charge −2": {"vertical_level_eV": 0.38, "relaxation_energy_eV": 1.39}}}], "U = E(q+1) + E(q−1) − 2E(q), in eV, by q": {"+1": {"HSE06": 0.97, "HISS": 1.03, "TASK": 1.05}, "0": {"HSE06": 0.66, "HISS": 0.75, "TASK": 0.01, "r²SCAN": 0.45}, "−1": {"HSE06": -0.56, "HISS": -0.67, "TASK": -0.4, "r²SCAN": -0.26}}, "charge_states": [{"charge": "+2", "formation_energy_eV": {"HSE06": -1.51, "HISS": -2.37}, "in_HSE06": {"net_spin_moment_mu_B": 2, "atoms": [{"atom": "O264", "bonds_angstrom": {"O198": 1.194}, "iao_charge": 0.03}, {"atom": "O198", "bonds_angstrom": {"O264": 1.194}, "iao_charge": 0.0, "iao_charge_in_the_clean_stack": -1.37}, {"atom": "Zn38", "bonds_angstrom": {"O226": 1.853, "O189": 1.878, "O93": 1.919}, "bond_angles_degrees": [107.1, 108.2, 132.6], "iao_charge": 1.47, "iao_charge_in_the_clean_stack": 1.48}, {"atom": "Zn42", "bonds_angstrom": {"O193": 1.836, "O188": 1.85, "O259": 2.039}, "bond_angles_degrees": [88.0, 108.7, 135.2], "iao_charge": 1.47, "iao_charge_in_the_clean_stack": 1.48}, {"atom": "Zn45", "bonds_angstrom": {"O255": 2.009, "O242": 2.01, "O257": 2.058, "O108": 2.102}, "bond_angles_degrees": [80.2, 80.8, 83.5, 109.0, 120.8, 157.2], "iao_charge": 1.53, "iao_charge_in_the_clean_stack": 1.5}, {"atom": "O249", "bonds_angstrom": {"Ga2": 1.843, "Zn23": 1.981, "In17": 2.087}, "bond_angles_degrees": [91.8, 96.1, 138.8], "iao_charge": -0.99, "iao_charge_in_the_clean_stack": -1.04}, {"atom": "Zn51", "bonds_angstrom": {"O193": 1.898, "O252": 1.978, "O223": 2.074, "O197": 2.084}, "bond_angles_degrees": [86.9, 92.7, 97.0, 109.2, 126.9, 130.7], "iao_charge": 1.46, "iao_charge_in_the_clean_stack": 1.48}, {"atom": "O226", "bonds_angstrom": {"Zn38": 1.853, "Zn30": 1.959, "Hf148": 2.152, "In18": 2.428}, "bond_angles_degrees": [84.6, 90.4, 98.6, 114.9, 121.4, 144.1], "iao_charge": -1.16, "iao_charge_in_the_clean_stack": -1.25}], "new_bonds_angstrom": {"Ga3–O67": 2.13, "In18–O226": 2.43, "Zn45–O108": 2.1, "Zn45–O255": 2.01, "Zn51–O223": 2.07, "Zn60–O74": 2.01, "Zn61–O134": 2.16, "O198–O264": 1.19}, "broken_bonds_angstrom": {"Zn38–O198": 3.28, "Zn42–O198": 2.4, "Zn45–O198": 4.15, "Zn45–O249": 2.99, "Zn51–O226": 3.5, "Zn54–O255": 2.43, "Zn60–O223": 2.77, "Zn61–O193": 2.39}, "largest_move_of_a_host_atom_angstrom": {"within 5 Å": 1.92, "beyond": 1.4}, "hirshfeld_spins": {"O264": 0.95, "O198": 0.93}, "hyperfine_couplings_MHz": [{"atom": "O198", "isotope": "O-17", "isotropic": -42.4, "principal_values": [-96.8, -80.5, 50.2]}, {"atom": "O264", "isotope": "O-17", "isotropic": -41.1, "principal_values": [-92.3, -84.5, 53.6]}, {"atom": "O244", "isotope": "O-17", "isotropic": -2.2, "principal_values": [-4.8, -1.0, -0.8]}, {"atom": "Zn42", "isotope": "Zn-67", "isotropic": -3.4, "principal_values": [-4.6, -4.1, -1.6]}], "localised_orbitals": [{"eV": 1.89, "spin": "down", "filling": 0.0, "share_on_the_near_atoms": 0.95, "largest_shares": {"O264": 0.47, "O198": 0.41}}, {"eV": 2.27, "spin": "down", "filling": 0.0, "share_on_the_near_atoms": 0.96, "largest_shares": {"O198": 0.47, "O264": 0.45}}], "included_correction_for_periodic_images_eV": 0.17, "near_atoms_angstrom": {"O231": [0.78, -0.04, 0.07], "Hf173": [-0.29, -0.83, -1.42], "O202": [-1.99, 0.14, -0.68], "Zn57": [1.61, 1.71, -0.17], "Zn30": [1.66, -0.68, 1.68], "O248": [0.32, 0.76, -2.65], "O209": [-0.7, -2.68, -0.46], "O134": [0.87, 0.73, 2.83], "In17": [-2.9, -0.34, 1.13], "O207": [1.4, -2.06, -1.93], "O226": [1.14, -2.57, 1.66], "O260": [2.91, 0.84, -1.39], "O189": [-1.69, -0.98, 2.75], "Zn38": [-0.49, -2.41, 2.54], "O90": [1.91, 2.71, 1.5], "O229": [-1.83, -1.82, -2.61], "Hf148": [1.28, -3.53, -0.26], "O105": [-2.98, 1.67, 1.72], "O259": [-1.2, 3.63, 0.97], "O242": [-3.52, -1.87, -0.33], "O264": [-2.81, -3.64, 1.85], "O188": [0.0, -5.03, 0.31], "In18": [3.46, -3.24, 1.91], "O249": [-4.5, -1.02, 2.29], "Zn23": [-3.41, -0.96, 3.94], "O93": [-0.3, -3.3, 4.23], "O255": [5.21, -0.84, -1.07], "O197": [2.36, -4.89, 1.27], "Zn42": [-0.49, 5.27, 1.95], "Ga2": [4.96, -0.35, 3.04], "O193": [0.41, 4.7, 3.45], "O198": [-2.7, -4.8, 2.1], "Zn45": [-5.4, -2.56, -0.11], "O252": [2.9, -3.86, 3.97], "O108": [-4.66, -3.96, -1.49], "O223": [3.92, 4.45, 3.0], "Zn51": [2.13, 5.47, 3.24], "O257": [5.22, -4.23, 1.03]}}, "change of HSE06's formation energy in a cell of twice the area, eV": 0.17}, {"charge": "+1", "formation_energy_eV": {"HSE06": -0.81, "HISS": -1.29, "r²SCAN": -0.06}, "in_HSE06": {"net_spin_moment_mu_B": 1, "atoms": [{"atom": "O264", "bonds_angstrom": {"O198": 1.3, "Zn38": 2.074}, "bond_angles_degrees": [124.2], "iao_charge": -0.34}, {"atom": "O198", "bonds_angstrom": {"O264": 1.3, "Zn42": 1.941}, "bond_angles_degrees": [111.8], "iao_charge": -0.38, "iao_charge_in_the_clean_stack": -1.37}, {"atom": "Zn38", "bonds_angstrom": {"O226": 1.89, "O189": 1.916, "O93": 1.969, "O264": 2.074}, "bond_angles_degrees": [86.9, 93.2, 102.6, 109.9, 124.3, 137.6], "iao_charge": 1.49, "iao_charge_in_the_clean_stack": 1.48}, {"atom": "Zn45", "bonds_angstrom": {"O242": 1.933, "O257": 2.0, "O255": 2.01, "O249": 2.197}, "bond_angles_degrees": [83.8, 85.6, 102.5, 109.1, 123.8, 138.7], "iao_charge": 1.53, "iao_charge_in_the_clean_stack": 1.5}], "new_bonds_angstrom": {"Ga3–O67": 2.15, "Zn38–O264": 2.07, "Zn45–O255": 2.01, "O198–O264": 1.3}, "broken_bonds_angstrom": {"Zn38–O198": 3.0, "Zn45–O198": 3.76}, "largest_move_of_a_host_atom_angstrom": {"within 5 Å": 1.57, "beyond": 0.33}, "hirshfeld_spins": {"O264": 0.5, "O198": 0.45}, "hyperfine_couplings_MHz": [{"atom": "O264", "isotope": "O-17", "isotropic": -49.2, "principal_values": [-234.9, 41.2, 46.2]}, {"atom": "O198", "isotope": "O-17", "isotropic": -50.7, "principal_values": [-219.8, 31.5, 36.2]}, {"atom": "Zn42", "isotope": "Zn-67", "isotropic": -14.5, "principal_values": [-16.1, -14.0, -13.5]}, {"atom": "Zn38", "isotope": "Zn-67", "isotropic": -8.0, "principal_values": [-9.5, -7.8, -6.7]}], "localised_orbitals": [{"eV": 2.9, "spin": "down", "filling": 0.0, "share_on_the_near_atoms": 0.97, "largest_shares": {"O264": 0.47, "O198": 0.42}}], "included_correction_for_periodic_images_eV": 0.03, "near_atoms_angstrom": {"O231": [0.86, -0.19, 0.03], "Hf173": [-0.25, -0.88, -1.46], "O202": [-1.89, 0.14, -0.71], "Zn57": [1.64, 1.63, -0.06], "Zn30": [1.6, -0.92, 1.68], "O248": [0.35, 0.71, -2.66], "O209": [-0.68, -2.75, -0.54], "O134": [0.97, 0.54, 2.8], "In17": [-2.87, -0.28, 1.09], "O207": [1.41, -2.2, -2.06], "O260": [2.95, 0.8, -1.33], "O189": [-1.74, -0.91, 2.74], "O226": [0.89, -2.78, 1.8], "O229": [-1.9, -1.78, -2.6], "O90": [1.91, 2.75, 1.56], "Zn38": [-0.83, -2.58, 2.54], "O105": [-3.05, 1.69, 1.71], "O242": [-3.41, -1.87, -0.36], "O264": [-2.71, -3.44, 2.29], "O249": [-4.6, -1.07, 2.07], "O255": [5.22, -0.91, -0.99], "O93": [-0.28, -3.27, 4.3], "Zn45": [-5.17, -2.3, 0.33], "Zn42": [-1.26, 5.32, 1.84], "O198": [-2.91, -4.71, 2.13], "O257": [5.29, -4.11, 0.97]}}, "change of HSE06's formation energy in a cell of twice the area, eV": -0.01, "higher_forms_without_the_electronic_search": {"HSE06": [{"eV_higher": 0.15, "net_spin_moment_mu_B": 1, "new_bonds_angstrom": {"Ga3–O67": 2.15, "Zn38–O264": 2.06, "Zn42–O264": 1.94, "Zn45–O255": 2.01, "O198–O264": 1.31}, "broken_bonds_angstrom": {"Zn38–O198": 2.9, "Zn42–O198": 2.82, "Zn45–O198": 3.24}}], "r²SCAN": [{"eV_higher": 0.16, "net_spin_moment_mu_B": 1, "new_bonds_angstrom": {"Zn38–O264": 2.06, "Zn42–O264": 1.93, "Zn45–O255": 2.01, "O198–O264": 1.34}, "broken_bonds_angstrom": {"Zn38–O198": 2.9, "Zn42–O198": 2.82, "Zn45–O198": 3.25}}, {"eV_higher": 0.21, "net_spin_moment_mu_B": 1, "new_bonds_angstrom": {"Zn45–O108": 2.12, "Zn45–O255": 2.0, "Hf179–O264": 2.39, "O198–O264": 1.34}, "broken_bonds_angstrom": {"Zn45–O198": 4.06, "Zn45–O249": 2.84, "Zn51–O226": 2.44}}, {"eV_higher": 0.31, "net_spin_moment_mu_B": 1, "new_bonds_angstrom": {"Zn57–O264": 2.03, "O231–O264": 1.33}, "broken_bonds_angstrom": {"Zn57–O231": 2.76}}, {"eV_higher": 0.79, "net_spin_moment_mu_B": 1, "new_bonds_angstrom": {"Zn30–O263": 2.24, "O94–Hf153": 2.61, "Hf171–O202": 2.22, "Hf173–O264": 2.2, "O231–O264": 1.35}, "broken_bonds_angstrom": {"In17–O202": 2.59, "O119–Hf171": 3.34}}]}}, {"charge": "0", "formation_energy_eV": {"HSE06": 0.85, "HISS": 0.82, "r²SCAN": 0.7}, "in_HSE06": {"net_spin_moment_mu_B": 0, "atoms": [{"atom": "O264", "bonds_angstrom": {"Zn57": 2.025, "Hf173": 2.034, "In17": 2.119}, "bond_angles_degrees": [103.6, 115.1, 131.0], "iao_charge": -0.96}, {"atom": "In17", "bonds_angstrom": {"O105": 2.077, "O189": 2.087, "O264": 2.119, "O202": 2.183, "O242": 2.208}, "iao_charge": 1.12, "iao_charge_in_the_clean_stack": 1.13}, {"atom": "O249", "bonds_angstrom": {"Ga2": 1.866, "Zn45": 1.918, "Zn23": 1.927}, "bond_angles_degrees": [98.9, 117.7, 143.4], "iao_charge": -1.16, "iao_charge_in_the_clean_stack": -1.04}, {"atom": "Zn54", "bonds_angstrom": {"O99": 1.901, "O206": 2.038, "O260": 2.059, "O255": 2.151}, "bond_angles_degrees": [76.8, 83.5, 85.2, 121.7, 136.1, 154.8], "iao_charge": 1.52, "iao_charge_in_the_clean_stack": 1.54}, {"atom": "O69", "bonds_angstrom": {"Hf153": 2.052, "Hf144": 2.117, "Hf147": 2.247}, "bond_angles_degrees": [96.1, 115.9, 140.4], "iao_charge": -0.83, "iao_charge_in_the_clean_stack": -0.86}, {"atom": "Zn57", "bonds_angstrom": {"O260": 1.978, "O90": 1.994, "O264": 2.025, "O141": 2.07}, "bond_angles_degrees": [84.3, 91.2, 95.3, 125.6, 127.4, 132.1], "iao_charge": 1.48, "iao_charge_in_the_clean_stack": 1.48}, {"atom": "O231", "bonds_angstrom": {"O263": 1.454, "Zn30": 2.033, "Hf151": 2.198}, "bond_angles_degrees": [76.1, 112.0, 161.1], "iao_charge": -0.54, "iao_charge_in_the_clean_stack": -1.08}, {"atom": "Zn60", "bonds_angstrom": {"O208": 1.901, "O252": 1.928, "O74": 2.11, "O222": 2.133}, "bond_angles_degrees": [82.4, 100.8, 108.1, 108.4, 111.6, 133.5], "iao_charge": 1.49, "iao_charge_in_the_clean_stack": 1.48}], "new_bonds_angstrom": {"Ga3–O67": 2.12, "In17–O264": 2.12, "Zn57–O264": 2.03, "Zn59–O122": 2.27, "Zn60–O74": 2.11, "O82–Hf152": 2.75, "O94–Hf153": 2.39, "O133–Hf144": 2.36, "Hf151–O231": 2.2, "Hf155–O202": 2.39, "Hf171–O202": 2.23, "Hf173–O264": 2.03, "Hf179–O198": 2.58, "O231–O263": 1.45}, "broken_bonds_angstrom": {"In17–O249": 3.59, "Zn54–O69": 2.39, "Zn57–O231": 3.25, "Zn60–O223": 2.78, "O70–Hf153": 2.92, "O119–Hf171": 3.46, "Hf144–O200": 3.19, "Hf147–O229": 3.01, "Hf173–O202": 3.05, "Hf173–O231": 3.0}, "largest_move_of_a_host_atom_angstrom": {"within 5 Å": 2.04, "beyond": 0.66}, "included_correction_for_periodic_images_eV": 0.0, "near_atoms_angstrom": {"O264": [0.0, 0.0, 0.0], "Zn57": [1.29, 1.56, -0.02], "Hf173": [-0.04, -1.11, -1.7], "In17": [-1.98, -0.16, 0.75], "O202": [-2.38, 0.79, -1.18], "O231": [2.32, -1.52, 0.1], "Zn30": [1.63, -1.18, 1.98], "O248": [0.14, 0.66, -2.79], "O209": [-0.53, -2.77, -0.54], "O134": [1.0, 0.4, 2.71], "O260": [2.54, 0.74, -1.31], "O189": [-1.66, -0.98, 2.64], "O207": [1.5, -2.23, -2.24], "O229": [-1.72, -1.82, -2.5], "O90": [1.75, 2.71, 1.54], "O226": [0.83, -2.95, 1.88], "O105": [-2.88, 1.55, 1.52], "O242": [-3.32, -1.6, -0.24], "O141": [1.3, 3.34, -1.07], "Hf151": [3.39, -1.26, -1.8], "O263": [3.2, -2.67, 0.04], "Hf147": [-4.12, -0.16, -1.77], "Zn54": [4.47, 1.46, -1.25], "O99": [-4.75, 1.57, -0.59], "Zn23": [-3.34, -0.97, 3.76], "O255": [5.05, -0.6, -1.07], "Zn45": [-4.21, -2.88, 1.23], "O206": [3.81, 2.67, -2.76], "O249": [-4.71, -1.61, 2.57], "Ga2": [4.86, -0.6, 3.21], "O69": [-5.12, 1.28, -3.17], "O252": [2.62, -4.06, 3.98], "Hf153": [-5.02, 0.08, -4.83], "Hf144": [-5.27, 3.36, -3.55], "Zn60": [3.9, -4.99, 5.08], "O222": [-5.16, -4.69, 4.24], "O208": [3.89, 4.33, 5.97], "O74": [4.53, -3.44, 6.36]}}, "higher_forms_without_the_electronic_search": {"HSE06": [{"eV_higher": 0.04, "net_spin_moment_mu_B": 0, "new_bonds_angstrom": {"Zn38–O264": 2.04, "Zn41–O198": 2.24, "Zn45–O264": 2.03, "O198–O264": 1.46}, "broken_bonds_angstrom": {"Zn38–O198": 2.81, "Zn45–O198": 2.84}}], "r²SCAN": [{"eV_higher": 0.04, "net_spin_moment_mu_B": 0, "new_bonds_angstrom": {"Zn57–O264": 2.0, "Hf148–O231": 2.81, "Hf151–O231": 2.63, "Hf173–O264": 2.12, "O231–O264": 1.5}, "broken_bonds_angstrom": {"Zn57–O231": 2.63, "O119–Hf171": 3.0, "Hf147–O229": 2.94}}, {"eV_higher": 0.15, "net_spin_moment_mu_B": 0, "new_bonds_angstrom": {"Zn57–O264": 2.02, "O94–Hf153": 2.54, "O133–Hf144": 2.45, "Hf148–O231": 2.81, "Hf151–O231": 2.72, "Hf171–O202": 2.65, "Hf173–O264": 2.12, "O231–O264": 1.5}, "broken_bonds_angstrom": {"Zn57–O231": 2.6, "O70–Hf153": 2.95, "O119–Hf171": 3.16, "Hf144–O200": 2.98, "Hf147–O229": 2.87}}, {"eV_higher": 0.18, "net_spin_moment_mu_B": 0, "new_bonds_angstrom": {"In17–O264": 2.19, "O94–Hf153": 2.77, "Hf151–O231": 2.49, "Hf171–O202": 2.25, "Hf173–O264": 2.22, "O202–O264": 1.48}, "broken_bonds_angstrom": {"In17–O202": 2.82, "O119–Hf171": 3.14, "Hf147–O229": 3.03}}, {"eV_higher": 0.23, "net_spin_moment_mu_B": 0, "new_bonds_angstrom": {"In17–O264": 2.37, "Zn30–O263": 2.17, "O94–Hf153": 2.62, "Hf171–O202": 2.39, "Hf173–O264": 2.09, "O231–O264": 1.47}, "broken_bonds_angstrom": {"Zn30–O231": 3.07, "O119–Hf171": 3.27, "Hf147–O229": 2.94}}, {"eV_higher": 0.35, "net_spin_moment_mu_B": 0, "new_bonds_angstrom": {"Zn38–O264": 1.91, "Zn41–O198": 2.06, "Zn45–O255": 2.03, "O198–O264": 1.49}, "broken_bonds_angstrom": {"Zn38–O198": 2.94, "Zn41–O73": 2.6, "Zn45–O198": 3.56, "Zn54–O255": 2.44}}, {"eV_higher": 0.63, "net_spin_moment_mu_B": 0, "new_bonds_angstrom": {"In17–O264": 2.25, "Zn45–O264": 2.0, "O108–Hf152": 2.57, "Hf179–O264": 2.13, "O242–O264": 1.49}, "broken_bonds_angstrom": {"In17–O242": 2.77, "Zn45–O242": 2.86}}, {"eV_higher": 0.92, "net_spin_moment_mu_B": 0, "new_bonds_angstrom": {"In17–O99": 2.31, "In17–O264": 2.11, "Zn30–O264": 2.21, "O94–Hf153": 2.71, "Hf171–O202": 2.4, "O189–O264": 1.49}, "broken_bonds_angstrom": {"In17–O189": 2.99, "Zn30–O126": 2.92, "O119–Hf171": 3.2}}]}}, {"charge": "−1", "formation_energy_eV": {"HSE06": 3.18, "HISS": 3.67, "r²SCAN": 1.91}, "in_HSE06": {"net_spin_moment_mu_B": 1, "atoms": [{"atom": "O264", "bonds_angstrom": {"Zn57": 1.999, "Hf173": 2.059, "In17": 2.082}, "bond_angles_degrees": [106.0, 111.9, 138.1], "iao_charge": -0.97}, {"atom": "O263", "bonds_angstrom": {"Hf148": 2.142, "Hf151": 2.204, "In18": 2.259}, "bond_angles_degrees": [93.7, 105.8, 148.9], "iao_charge": -0.59, "iao_charge_in_the_clean_stack": -0.84}, {"atom": "O231", "bonds_angstrom": {"Zn30": 1.958, "Hf151": 2.184, "Hf148": 2.28, "Hf173": 2.313}, "bond_angles_degrees": [89.1, 93.5, 97.9, 101.8, 121.7, 139.7], "iao_charge": -0.8, "iao_charge_in_the_clean_stack": -1.08}, {"atom": "In17", "bonds_angstrom": {"O105": 2.069, "O264": 2.082, "O189": 2.096, "O242": 2.183, "O202": 2.208}, "iao_charge": 1.12, "iao_charge_in_the_clean_stack": 1.13}, {"atom": "O249", "bonds_angstrom": {"Ga2": 1.862, "Zn23": 1.919, "Zn45": 1.922}, "bond_angles_degrees": [100.5, 117.5, 142.0], "iao_charge": -1.16, "iao_charge_in_the_clean_stack": -1.04}, {"atom": "Zn23", "bonds_angstrom": {"O249": 1.919, "O107": 1.958, "O189": 2.012, "O221": 2.169}, "bond_angles_degrees": [87.0, 103.1, 104.9, 108.3, 108.8, 139.7], "iao_charge": 1.5, "iao_charge_in_the_clean_stack": 1.51}, {"atom": "O215", "bonds_angstrom": {"Ga2": 1.896, "Zn63": 1.945, "Zn65": 1.947}, "bond_angles_degrees": [105.2, 123.7, 128.9], "iao_charge": -1.18, "iao_charge_in_the_clean_stack": -1.18}, {"atom": "Zn54", "bonds_angstrom": {"O99": 1.885, "O260": 2.001, "O206": 2.055, "O255": 2.165}, "bond_angles_degrees": [77.6, 84.7, 85.4, 119.3, 133.4, 156.1], "iao_charge": 1.51, "iao_charge_in_the_clean_stack": 1.54}], "new_bonds_angstrom": {"Ga3–O67": 2.15, "In17–O264": 2.08, "Zn57–O264": 2.0, "Zn59–O122": 2.27, "Zn60–O74": 2.18, "O82–Hf152": 2.79, "O94–Hf153": 2.37, "O133–Hf144": 2.35, "Hf148–O231": 2.28, "Hf151–O231": 2.18, "Hf155–O202": 2.3, "Hf171–O202": 2.22, "Hf173–O264": 2.06, "Hf179–O198": 2.69}, "broken_bonds_angstrom": {"In17–O249": 3.48, "Zn23–O215": 2.5, "Zn54–O69": 2.47, "Zn57–O231": 3.1, "Zn60–O223": 2.64, "O70–Hf153": 3.02, "O119–Hf171": 3.46, "Hf144–O200": 3.21, "Hf147–O229": 3.11, "Hf173–O202": 3.25}, "largest_move_of_a_host_atom_angstrom": {"within 5 Å": 1.64, "beyond": 0.65}, "hirshfeld_spins": {"O263": 0.57, "O231": 0.36}, "hyperfine_couplings_MHz": [{"atom": "O263", "isotope": "O-17", "isotropic": -55.2, "principal_values": [-250.4, 41.3, 43.4]}, {"atom": "O231", "isotope": "O-17", "isotropic": -67.7, "principal_values": [-199.5, -2.0, -1.6]}, {"atom": "In18", "isotope": "In-115", "isotropic": -37.6, "principal_values": [-40.5, -36.2, -36.1]}, {"atom": "O264", "isotope": "O-17", "isotropic": -11.6, "principal_values": [-23.9, -5.5, -5.4]}], "included_correction_for_periodic_images_eV": 0.0, "near_atoms_angstrom": {"O264": [-0.13, 0.16, 0.02], "Hf173": [0.05, -1.12, -1.58], "Zn57": [1.25, 1.6, -0.01], "In17": [-2.06, -0.13, 0.76], "O231": [1.81, -1.45, -0.11], "Zn30": [1.62, -1.13, 1.81], "O248": [0.13, 0.65, -2.74], "O202": [-2.48, 0.87, -1.17], "O209": [-0.54, -2.8, -0.52], "O260": [2.54, 0.77, -1.27], "O134": [1.03, 0.39, 2.74], "O189": [-1.66, -0.96, 2.64], "O229": [-1.66, -1.78, -2.47], "O90": [1.75, 2.73, 1.57], "O226": [0.85, -2.94, 1.92], "O207": [1.48, -2.26, -2.41], "O105": [-2.94, 1.58, 1.53], "O242": [-3.34, -1.59, -0.24], "Hf148": [1.33, -3.68, -0.1], "Hf151": [3.32, -1.33, -1.68], "O263": [3.32, -2.88, -0.12], "Zn54": [4.41, 1.48, -1.19], "O99": [-4.82, 1.61, -0.56], "Zn23": [-3.32, -0.97, 3.77], "O255": [5.01, -0.59, -1.05], "Zn45": [-4.18, -2.88, 1.24], "O107": [-2.65, 0.68, 4.59], "O206": [3.81, 2.68, -2.75], "In18": [3.73, -3.48, 2.02], "O249": [-4.68, -1.56, 2.55], "Ga2": [4.87, -0.56, 3.16], "O221": [-3.09, -2.48, 5.32], "O215": [5.46, -0.93, 4.92], "Zn65": [-5.16, -2.84, 4.94], "Zn63": [5.21, 0.28, 6.42]}}, "higher_forms_without_the_electronic_search": {"r²SCAN": [{"eV_higher": 0.39, "net_spin_moment_mu_B": 1, "new_bonds_angstrom": {"In17–O264": 2.07, "Zn38–O264": 2.14, "O94–Hf153": 2.35, "O133–Hf144": 2.41, "Hf171–O202": 2.14, "Hf173–O264": 2.04, "Hf179–O198": 2.5}, "broken_bonds_angstrom": {"Ga3–O67": 2.74, "In17–O202": 2.64, "O70–Hf153": 2.9, "O119–Hf171": 3.39, "Hf144–O200": 3.13}}]}}, {"charge": "−2", "formation_energy_eV": {"HSE06": 4.95, "HISS": 5.85, "r²SCAN": 2.86}, "in_HSE06": {"net_spin_moment_mu_B": 0, "atoms": [{"atom": "O264", "bonds_angstrom": {"Zn57": 1.985, "Hf173": 2.067, "In17": 2.069}, "bond_angles_degrees": [105.9, 109.3, 143.3], "iao_charge": -0.98}, {"atom": "In17", "bonds_angstrom": {"O105": 2.067, "O264": 2.069, "O189": 2.102, "O242": 2.177, "O202": 2.241}, "iao_charge": 1.12, "iao_charge_in_the_clean_stack": 1.13}, {"atom": "O249", "bonds_angstrom": {"Ga2": 1.847, "Zn23": 1.917, "Zn45": 1.924}, "bond_angles_degrees": [101.4, 116.2, 139.6], "iao_charge": -1.15, "iao_charge_in_the_clean_stack": -1.04}, {"atom": "Zn54", "bonds_angstrom": {"O99": 1.882, "O260": 1.965, "O206": 2.083, "O255": 2.16}, "bond_angles_degrees": [78.3, 85.0, 86.0, 116.9, 132.0, 158.1], "iao_charge": 1.51, "iao_charge_in_the_clean_stack": 1.54}, {"atom": "O69", "bonds_angstrom": {"Hf153": 2.05, "Hf144": 2.128, "Hf147": 2.163}, "bond_angles_degrees": [96.9, 116.6, 140.3], "iao_charge": -0.8, "iao_charge_in_the_clean_stack": -0.86}, {"atom": "Zn57", "bonds_angstrom": {"O264": 1.985, "O260": 1.988, "O90": 2.021, "O141": 2.031}, "bond_angles_degrees": [85.2, 92.0, 101.8, 122.3, 124.6, 127.9], "iao_charge": 1.48, "iao_charge_in_the_clean_stack": 1.48}, {"atom": "O231", "bonds_angstrom": {"Zn30": 1.933, "Hf173": 2.116, "Hf151": 2.131, "Hf148": 2.238}, "bond_angles_degrees": [93.8, 95.6, 98.4, 100.0, 125.6, 130.8], "iao_charge": -0.91, "iao_charge_in_the_clean_stack": -1.08}, {"atom": "O70", "bonds_angstrom": {"Hf177": 2.006, "Hf151": 2.27, "Hf157": 2.354}, "bond_angles_degrees": [101.1, 107.1, 141.2], "iao_charge": -0.83, "iao_charge_in_the_clean_stack": -0.83}], "new_bonds_angstrom": {"In17–O264": 2.07, "Zn57–O264": 1.98, "Zn59–O122": 2.29, "O94–Hf153": 2.36, "O133–Hf144": 2.36, "Hf148–O231": 2.24, "Hf151–O231": 2.13, "Hf155–O202": 2.3, "Hf171–O202": 2.21, "Hf173–O264": 2.07}, "broken_bonds_angstrom": {"In17–O249": 3.23, "Zn54–O69": 2.52, "Zn57–O231": 3.08, "O70–Hf153": 3.07, "O119–Hf171": 3.43, "Hf144–O200": 3.22, "Hf147–O229": 3.18, "Hf164–O233": 2.89, "Hf173–O202": 3.27}, "largest_move_of_a_host_atom_angstrom": {"within 5 Å": 1.52, "beyond": 0.64}, "included_correction_for_periodic_images_eV": 0.09, "near_atoms_angstrom": {"O264": [-0.24, 0.27, 0.04], "Hf173": [0.05, -1.07, -1.5], "Zn57": [1.21, 1.63, 0.0], "O231": [1.66, -1.41, -0.18], "In17": [-2.13, -0.11, 0.78], "Zn30": [1.64, -1.08, 1.73], "O248": [0.11, 0.66, -2.73], "O209": [-0.61, -2.76, -0.49], "O260": [2.52, 0.79, -1.23], "O202": [-2.54, 0.9, -1.18], "O134": [1.08, 0.38, 2.76], "O189": [-1.63, -0.93, 2.65], "O229": [-1.64, -1.76, -2.51], "O226": [0.9, -2.9, 1.9], "O207": [1.44, -2.32, -2.37], "O90": [1.77, 2.74, 1.59], "O105": [-2.97, 1.62, 1.54], "O242": [-3.35, -1.6, -0.26], "O141": [1.25, 3.38, -1.03], "Hf148": [1.37, -3.63, -0.13], "Hf151": [3.28, -1.44, -1.56], "Hf177": [2.05, 1.3, -3.24], "Hf147": [-4.24, -0.09, -1.76], "Zn54": [4.36, 1.48, -1.14], "O70": [3.23, -0.29, -3.52], "O255": [4.97, -0.59, -1.03], "Zn23": [-3.29, -0.97, 3.8], "O99": [-4.86, 1.63, -0.54], "Zn45": [-4.11, -2.87, 1.28], "O249": [-4.57, -1.41, 2.45], "O206": [3.8, 2.68, -2.74], "Ga2": [4.93, -0.52, 3.07], "O69": [-5.14, 1.29, -3.16], "Hf157": [3.0, -0.63, -5.84], "Hf153": [-5.01, 0.09, -4.81], "Hf144": [-5.31, 3.38, -3.51]}}, "higher_forms_without_the_electronic_search": {"r²SCAN": [{"eV_higher": 0.33, "net_spin_moment_mu_B": 0, "new_bonds_angstrom": {"In17–O264": 2.02, "Zn30–O264": 2.02, "O94–Hf153": 2.38, "Hf151–O231": 2.24, "Hf171–O202": 2.12, "Hf173–O264": 1.99}, "broken_bonds_angstrom": {"Ga3–O67": 2.62, "In17–O202": 2.71, "Zn30–O126": 2.91, "O70–Hf153": 2.95, "O75–Hf165": 3.04, "O119–Hf171": 3.28, "Hf147–O229": 2.87}}, {"eV_higher": 0.39, "net_spin_moment_mu_B": 0, "new_bonds_angstrom": {"In17–O264": 2.05, "Zn38–O264": 2.09, "O94–Hf153": 2.3, "O133–Hf144": 2.42, "Hf151–O231": 2.39, "Hf171–O202": 2.13, "Hf173–O264": 2.0, "Hf179–O198": 2.49}, "broken_bonds_angstrom": {"Ga3–O67": 2.77, "In17–O202": 2.7, "Zn38–O93": 2.56, "Zn54–O206": 2.48, "O70–Hf153": 3.06, "O75–Hf165": 3.05, "O119–Hf171": 3.39, "Hf144–O200": 3.08}}]}}], "to_add_to_HSE06's_formation_energies_eV": {"with O from amorphous HfO₂ that is in equilibrium with the element Hf": 5.2}, "charges_tried_and_not_held": {"r²SCAN": {"+2": "a hole lay in the stack's own filled states, wholly or in part"}}, "agreement_of_the_functionals": {"formation_energies_of_one_sign": "5 of 5"}, "run_times": ["r²SCAN relaxation in our DFT code, 31 runs (263 to 264 atoms): 108 to 1,717 s each on 16 vCPUs (AMD EPYC, AMD EPYC 9755, Intel Xeon, Intel Xeon 6975P-C).", "search of the defect's forms with the learned potential PET-MAD, 2 runs (264 atoms): 871 to 880 s each on 16 vCPUs (AMD EPYC).", "r²SCAN single point with a search for lower states in our DFT code, 5 runs (263 to 264 atoms): 171 to 304 s each on 32 vCPUs (AMD EPYC).", "r²SCAN rough single points on the proposed forms in our DFT code, 8 runs (264 atoms): 226 to 663 s each on 16 vCPUs (AMD EPYC, Intel Xeon).", "relaxations with a learned potential, and not DFT, 8 runs (264 atoms): 9 to 27 s each on one shared H100.", "HSE06 relaxation in our DFT code, 2 runs (263 to 526 atoms): 42 to 44 s each on one H200.", "HSE06 single point with a search for lower states in our DFT code, 6 runs (263 to 264 atoms): 1,211 to 5,644 s each on 32 vCPUs (AMD EPYC, Intel Xeon).", "HSE06 relaxation in our DFT code, 8 runs (264 atoms): 622 to 1,517 s each on 32 vCPUs (AMD EPYC, Intel Xeon).", "HSE06 relaxation in our DFT code, 6 runs (264 to 527 atoms): 66 to 269 s each on one H100.", "HSE06 single point with a search for lower states in our DFT code, 5 runs (264 atoms): 164 to 303 s each on one H100.", "HISS single point with a search for lower states in our DFT code, 5 runs (264 atoms): 81 to 194 s each on one H100.", "HISS single point with a search for lower states in our DFT code (263 atoms): 1,617 s on 32 vCPUs (AMD EPYC).", "TASK single point with a search for lower states in our DFT code, 5 runs (264 atoms): 19 to 64 s each on one H100.", "TASK single point with a search for lower states in our DFT code (263 atoms): 174 s on 32 vCPUs (AMD EPYC).", "r²SCAN relaxation in our DFT code (263 atoms): 28 s on one H100."]}